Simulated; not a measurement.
{"formula": "YZr2N3", "space_group": "I4/mmm", "property": "electric field gradients and quadrupole couplings", "method": {"name": "r²SCAN", "program": "dft", "known_error": "In our tests on 74 crystals, 83 quadrupole couplings of various elements lay typically 10% from the measured ones, and within 25% four times in five, though small ones can be far off."}, "notes": ["The gradients are for atoms at rest. Vzz is the tensor's principal value of largest size. A coupling is the size of eQVzz/h, for the isotope's tabulated quadrupole moment Q (Stone, IAEA, INDC(NDS)-0833, 2021). A site's number counts its element's sites in the structure's order."], "caution": "Some of these results are doubtful; see the notes after them.", "structure": {"cell": {"a": 3.313, "c": 13.997}, "sites": [["Y", "2a", 0, 0, 0], ["Zr", "4e", 0, 0, 0.332], ["N", "2b", 0, 0, 0.5], ["N", "4e", 0, 0, 0.1712]], "relaxed_in": "r²SCAN", "starting_structure": "a calculated one from the Alexandria database"}, "values": {"sites": {"Y": {"Vzz_1e21_V_per_m2": 5.5, "asymmetry": 0.0}, "Zr": {"Vzz_1e21_V_per_m2": -3.85, "asymmetry": 0.0, "isotope": "91Zr", "quadrupole_coupling_size_MHz": 16.4, "highest_NQR_line_MHz": 4.91}, "N1": {"Vzz_1e21_V_per_m2": 1.81, "asymmetry": 0.0, "Vzz_axis": "along c (towards a neighbouring Zr)", "isotope": "14N", "quadrupole_coupling_size_MHz": 0.895, "highest_NQR_line_MHz": 0.671}, "N2": {"Vzz_1e21_V_per_m2": -1.15, "asymmetry": 0.0, "Vzz_axis": "along c (along its bonds to Y and Zr)", "isotope": "14N", "quadrupole_coupling_size_MHz": 0.57, "highest_NQR_line_MHz": 0.427}}}, "ground_state": {"method": "r²SCAN", "program": "dft", "energy_above_hull_meV_per_atom": 46, "magnetic_order": "none"}, "notes_on_the_results": {"notes": ["By Löwdin's projections, N1's p orbital along the axis of Vzz holds 1.40 electrons, and the two across it 1.44 each on average; N2's p orbital along the axis of Vzz holds 1.44 electrons, and the two across it 1.41 each on average. These counts move charge from anions to cations, so they compare only between sites with like neighbours, and to about 0.03 electron. In our tests an imbalance of under 0.2 electron followed the gradient poorly.", "At Y and Zr, a coarser mesh of k-points may change the gradient by up to a quarter, or by 0.04 × 10²¹ V/m² where it is small."]}, "run_times": {"this_property": ["r²SCAN single point with electric field gradients (6 atoms, 5,400 k-points): 7 s on 16 vCPUs (AMD EPYC).", "r²SCAN single point with electric field gradients (6 atoms, 2,352 k-points): 11 s on 4 vCPUs (AMD EPYC).", "r²SCAN single point (6 atoms, 1,125 k-points): 8 s on 4 vCPUs (AMD EPYC).", "Together these used 3.1 vCPU-minutes."]}}